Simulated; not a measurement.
{"material": "amorphous SiO₂/largely crystalline HfO₂ with an oxide layer of 50% Ba and 50% La", "family": "dipole layers between amorphous silica and largely crystalline hafnia", "design": {"dopant": "Ba", "codopant": "La", "share": 50}, "added_cations_1e14_per_cm2": {"Ba": 3.63, "La": 3.63}, "method": "Learned potentials made this structure. NEP89 quenched the two films, and PET-MAD relaxed them, and then, with every mass set to 25 u, melted the middle of the stack at 5000 K, held it at 3200 K for 4.5 ps, cooled it to 1400 K in 9 ps and then to 100 K, and relaxed it. r²SCAN at 500 eV (PAW, Γ point, dipole correction) then relaxed it for up to 12 steps, towards 0.12 eV/Å. Atoms tagged 0 stayed where the potentials put them, and those tagged 2 moved as one body. The undoped stacks' and crystalline oxides' values were calculated beforehand in the DFT code, with the same PAW files. A threshold shift is the vacuum step of a blank, which is the same stack with a layer of HfO₂, less this stack's.", "check_against_measurements": "This method missed its check: for six elements, differences between mean shifts were 0.32 V off, where 0.25 was allowed and predicting no change gives 0.44. That supports a large change's direction, and not its size. The other quantities are unchecked. No measured shift was compared for Ba.", "limits": "There is no silicon channel, gate metal or fixed charge, and the layer was put at the interface by hand. The potentials have no explicit long-range electrostatics. PET-MAD's energies favour large dipoles more than r²SCAN's do, so it probably exaggerates differences between layers. The slab's free faces can set its gap. The melt's height is fixed by an assumed volume for each oxide, which the added thickness mostly repeats.", "note": "This is one small glass. Its step scatters from glass to glass by 0.6 to 1.2 V, depending on the layer, so only the mean of many is a prediction. A state's shares are as the DFT code divides it among the atoms, and another division would give other shares.", "zero_of_the_shifts": "The blank only adds HfO₂ to HfO₂, which should shift nothing, yet its vacuum step lies 0.26 ± 0.05 V from that of the stack with no layer, for an unknown cause. So the zero of these shifts is unsure by about that much, and those from the blank were mostly more negative than the measured ones.", "threshold_shift_of_all_cells_V": {"mean": -1.017, "standard_error": 0.071, "cells": 128, "mean_from_the_stack_with_no_layer": -0.752}, "r2SCAN": {"vacuum_step_hafnia_less_silica_eV": 0.922, "slab_gap_eV": 3.254, "highest_filled_state_shares": {"O": 0.95, "Si": 0.0, "Hf": 0.04, "La": 0.0, "Ba": 0.0}, "lowest_empty_state_shares": {"O": 0.66, "Si": 0.28, "Hf": 0.0, "La": 0.02, "Ba": 0.03}, "threshold_shift_V": -2.34, "largest_force_left_eV_per_angstrom": 0.08, "dopants": {"Ba": {"effective_coordination_number": 4.4, "oxygen_bond_angstrom": 2.627, "share_of_its_oxygens_on_Si": 0.76, "share_of_its_oxygens_on_Hf": 0.29}, "La": {"effective_coordination_number": 5.19, "oxygen_bond_angstrom": 2.395, "share_of_its_oxygens_on_Si": 0.4, "share_of_its_oxygens_on_Hf": 0.6}}, "Si_O_Si_bridges": 43, "oxygens_on_one_Si": 10, "O_O_bonds": 0}, "structure_from_the_learned_potentials": {"cell_angstrom": [10.5, 10.5, 30.0], "elements": "O O O O O O Si O O O O O Si Si O O Si O O Si O O Si Si O O O Si O Si Si O O O O O Si O O O Si O O Si Si Si O Si Si Si Si Si O O Si Si O O O O O Si O O Si O O O O O O O Hf O Hf Hf O Hf Hf Hf O Hf O O O O O O O Hf Hf O Hf Hf O O O O Hf O O O Hf O O O O Hf O O O O O Hf O O O Hf Hf Hf O Hf O O O Hf Hf O O O O O O O O O O Hf Hf O O O Hf O O La O O La O O La O Ba O O La Ba O Ba Ba O", "tags": "110111010000111101000011111101010110011010100010111110011111100110000001211121212222122121212111212211212112111221112111122221221122122221211122111111111111111111", "positions_angstrom": [[7.485, 0.534, 11.266], [0.076, 7.656, 12.133], [5.738, 10.232, 6.447], [2.857, 0.18, 13.733], [3.976, 6.268, 13.864], [5.12, 0.978, 10.371], [6.43, 6.566, 7.675], [10.031, 9.54, 14.023], [1.25, 0.537, 7.56], [0.655, 1.933, 5.44], [3.642, 8.702, 6.885], [6.142, 5.999, 9.197], [1.897, 3.468, 14.19], [5.323, 7.223, 10.078], [10.082, 1.279, 9.268], [5.252, 10.125, 12.534], [0.728, 7.141, 8.076], [2.288, 1.826, 9.616], [9.621, 7.134, 5.53], [8.644, 1.46, 8.414], [10.139, 5.967, 7.834], [3.02, 0.403, 5.767], [3.56, 6.84, 12.474], [10.045, 3.918, 12.186], [7.411, 5.547, 15.095], [6.648, 3.084, 11.714], [9.047, 4.587, 13.254], [0.834, 5.876, 15.535], [0.461, 9.756, 5.334], [7.618, 7.217, 15.134], [0.999, 1.764, 8.597], [4.884, 6.571, 11.488], [2.16, 6.698, 7.424], [0.868, 7.226, 9.702], [9.275, 2.6, 11.559], [4.944, 6.432, 6.961], [1.363, 0.512, 5.944], [7.788, 2.405, 9.39], [10.466, 5.109, 11.156], [7.773, 0.113, 8.188], [3.598, 0.795, 9.807], [8.379, 9.39, 6.018], [6.24, 7.998, 15.126], [7.14, 9.61, 7.075], [4.124, 10.233, 6.825], [3.674, 7.267, 7.596], [1.225, 2.562, 15.356], [10.28, 2.947, 6.425], [0.792, 6.533, 11.168], [9.986, 7.987, 13.633], [3.616, 9.946, 12.555], [7.712, 2.217, 11.011], [0.486, 7.275, 14.746], [0.056, 8.493, 7.481], [9.87, 8.713, 6.028], [6.025, 10.294, 11.087], [0.902, 3.238, 12.837], [3.205, 8.403, 12.551], [1.786, 5.036, 14.548], [8.57, 7.785, 16.297], [8.117, 3.014, 15.196], [9.252, 5.818, 6.477], [8.962, 2.128, 6.963], [5.96, 8.767, 10.397], [8.638, 4.486, 14.83], [9.746, 4.379, 5.834], [3.961, 7.389, 9.191], [6.796, 8.162, 7.738], [7.65, 5.815, 6.883], [4.055, 0.388, 8.318], [0.745, 3.134, 7.74], [2.977, 10.401, 11.048], [5.17, 6.625, 23.135], [6.732, 4.438, 19.182], [5.18, 0.431, 19.132], [8.615, 5.559, 19.139], [5.169, 2.741, 24.609], [6.92, 8.275, 20.475], [3.419, 4.037, 24.239], [1.737, 0.371, 19.273], [1.67, 2.742, 24.611], [6.921, 9.288, 24.236], [10.42, 0.258, 22.85], [6.919, 2.788, 22.654], [10.451, 1.695, 19.101], [5.172, 7.993, 24.606], [5.169, 10.434, 24.661], [1.706, 9.394, 20.698], [3.418, 2.786, 22.654], [1.662, 5.671, 19.237], [3.42, 9.288, 24.236], [3.482, 9.724, 18.845], [6.917, 4.037, 24.238], [10.471, 3.091, 20.574], [5.194, 9.437, 20.654], [1.654, 4.22, 20.829], [3.42, 0.26, 22.847], [6.91, 9.76, 18.858], [8.668, 6.624, 23.136], [10.423, 8.038, 22.65], [8.636, 9.402, 20.72], [8.627, 1.636, 20.987], [10.42, 9.285, 24.238], [1.697, 1.64, 20.984], [3.421, 5.51, 22.849], [10.406, 9.656, 19.016], [5.187, 1.612, 20.884], [1.669, 6.624, 23.134], [3.42, 7.007, 18.97], [1.496, 6.255, 16.931], [5.057, 4.155, 20.853], [8.67, 7.992, 24.607], [8.669, 10.434, 24.666], [6.886, 3.027, 20.607], [3.344, 1.751, 18.92], [5.179, 5.309, 17.263], [10.42, 2.785, 22.656], [8.619, 0.379, 19.277], [10.369, 8.222, 20.544], [3.36, 3.064, 20.516], [5.235, 0.998, 16.952], [5.171, 1.374, 23.136], [3.421, 8.037, 22.652], [1.669, 5.183, 24.662], [5.169, 5.184, 24.663], [5.066, 5.625, 19.34], [1.669, 1.374, 23.138], [8.671, 2.743, 24.611], [6.938, 6.894, 19.022], [0.131, 4.347, 18.854], [8.666, 5.183, 24.665], [6.918, 5.51, 22.849], [1.621, 6.871, 20.924], [6.923, 8.038, 22.651], [1.669, 7.992, 24.605], [6.922, 0.262, 22.848], [1.67, 10.433, 24.664], [3.465, 8.344, 20.491], [10.418, 4.037, 24.24], [3.319, 4.474, 18.992], [5.145, 6.924, 20.989], [8.686, 6.877, 21.001], [8.672, 1.375, 23.139], [10.417, 5.51, 22.851], [8.718, 4.166, 20.633], [3.15, 1.191, 15.958], [9.994, 4.953, 15.598], [3.422, 3.006, 14.103], [10.442, 8.959, 16.844], [2.268, 6.169, 11.722], [8.469, 4.362, 17.498], [6.421, 3.478, 17.108], [1.505, 0.255, 17.153], [4.057, 7.241, 16.287], [8.974, 0.478, 17.173], [8.474, 7.413, 13.715], [10.065, 2.686, 17.033], [7.156, 10.385, 15.56], [6.979, 1.833, 18.945], [5.524, 4.36, 13.355], [0.476, 0.501, 12.224], [10.294, 6.954, 18.938]]}, "structure_after_r2SCAN": {"cell_angstrom": [10.5, 10.5, 30.0], "elements": "O O O O O O Si O O O O O Si Si O O Si O O Si O O Si Si O O O Si O Si Si O O O O O Si O O O Si O O Si Si Si O Si Si Si Si Si O O Si Si O O O O O Si O O Si O O O O O O O Hf O Hf Hf O Hf Hf Hf O Hf O O O O O O O Hf Hf O Hf Hf O O O O Hf O O O Hf O O O O Hf O O O O O Hf O O O Hf Hf Hf O Hf O O O Hf Hf O O O O O O O O O O Hf Hf O O O Hf O O La O O La O O La O Ba O O La Ba O Ba Ba O", "tags": "110111010000111101000011111101010110011010100010111110011111100110000001211121212222122121212111212211212112111221112111122221221122122221211122111111111111111111", "positions_angstrom": [[7.378, 0.47, 11.278], [-0.088, 7.502, 12.089], [5.738, 10.232, 6.447], [2.657, -0.097, 13.71], [3.644, 5.899, 13.733], [5.038, 0.901, 10.412], [6.43, 6.566, 7.675], [9.736, 9.296, 13.996], [1.25, 0.537, 7.56], [0.655, 1.933, 5.44], [3.642, 8.702, 6.885], [6.142, 5.999, 9.197], [1.526, 3.23, 14.181], [5.288, 7.151, 10.116], [10.075, 1.285, 9.244], [5.106, 10.048, 12.554], [0.728, 7.141, 8.076], [2.286, 1.806, 9.602], [9.621, 7.134, 5.53], [8.644, 1.46, 8.414], [10.139, 5.967, 7.834], [3.02, 0.403, 5.767], [3.423, 6.621, 12.369], [9.91, 3.844, 12.088], [7.042, 5.371, 14.78], [6.512, 3.037, 11.646], [8.948, 4.466, 13.206], [0.337, 5.604, 15.538], [0.461, 9.756, 5.334], [7.124, 7.037, 14.734], [0.999, 1.764, 8.597], [4.795, 6.394, 11.447], [2.16, 6.698, 7.424], [0.797, 7.225, 9.686], [9.146, 2.502, 11.526], [4.944, 6.432, 6.961], [1.363, 0.512, 5.944], [7.728, 2.36, 9.37], [10.28, 5.032, 11.03], [7.773, 0.113, 8.188], [3.535, 0.721, 9.82], [8.379, 9.39, 6.018], [5.696, 7.718, 14.66], [7.14, 9.61, 7.075], [4.124, 10.233, 6.825], [3.674, 7.267, 7.596], [0.618, 2.192, 15.042], [10.28, 2.947, 6.425], [0.646, 6.43, 11.101], [9.638, 7.773, 13.515], [3.475, 9.761, 12.518], [7.592, 2.151, 10.992], [-0.023, 6.941, 14.666], [0.056, 8.493, 7.481], [9.87, 8.713, 6.028], [5.928, 10.216, 11.135], [0.818, 3.209, 12.659], [3.162, 8.203, 12.438], [1.418, 4.753, 14.709], [7.932, 7.684, 15.968], [7.623, 2.821, 14.933], [9.252, 5.818, 6.477], [8.962, 2.128, 6.963], [5.908, 8.685, 10.455], [8.252, 4.272, 14.678], [9.746, 4.379, 5.834], [3.961, 7.389, 9.191], [6.796, 8.162, 7.738], [7.65, 5.815, 6.883], [4.055, 0.388, 8.318], [0.745, 3.134, 7.74], [2.879, 10.293, 11.015], [4.5, 6.236, 23.005], [6.105, 4.071, 19.06], [4.536, 0.039, 19.05], [7.972, 5.196, 19.023], [4.499, 2.352, 24.478], [6.268, 7.887, 20.348], [2.749, 3.648, 24.108], [1.066, 0.01, 19.187], [1.0, 2.352, 24.481], [6.251, 8.899, 24.106], [9.75, -0.131, 22.72], [6.249, 2.398, 22.524], [9.782, 1.343, 19.001], [4.502, 7.604, 24.476], [4.499, 10.044, 24.53], [1.044, 9.024, 20.584], [2.748, 2.397, 22.523], [1.031, 5.326, 19.112], [2.75, 8.898, 24.106], [2.81, 9.37, 18.728], [6.247, 3.648, 24.108], [9.835, 2.748, 20.458], [4.533, 9.059, 20.539], [1.015, 3.864, 20.717], [2.75, -0.13, 22.716], [6.26, 9.381, 18.752], [7.998, 6.234, 23.006], [9.753, 7.648, 22.52], [7.977, 9.031, 20.601], [7.946, 1.264, 20.858], [9.75, 8.896, 24.107], [1.05, 1.276, 20.847], [2.751, 5.12, 22.719], [9.751, 9.313, 18.914], [4.512, 1.243, 20.759], [0.999, 6.234, 23.004], [2.818, 6.643, 18.841], [0.934, 6.099, 16.922], [4.403, 3.785, 20.717], [8.0, 7.603, 24.477], [7.999, 10.045, 24.535], [6.239, 2.658, 20.49], [2.693, 1.395, 18.754], [4.581, 4.876, 17.1], [9.75, 2.396, 22.526], [7.959, 0.025, 19.171], [9.7, 7.855, 20.425], [2.709, 2.696, 20.39], [4.649, 0.539, 16.871], [4.501, 0.985, 23.006], [2.751, 7.647, 22.521], [0.999, 4.794, 24.531], [4.499, 4.794, 24.533], [4.424, 5.236, 19.216], [1.0, 0.984, 23.008], [8.001, 2.353, 24.481], [6.294, 6.531, 18.858], [-0.478, 3.987, 18.707], [7.996, 4.794, 24.534], [6.248, 5.12, 22.718], [0.964, 6.512, 20.779], [6.253, 7.648, 22.52], [0.999, 7.602, 24.475], [6.252, -0.128, 22.718], [1.0, 10.043, 24.534], [2.808, 7.966, 20.373], [9.749, 3.648, 24.11], [2.665, 4.111, 18.86], [4.505, 6.54, 20.85], [8.01, 6.496, 20.857], [8.002, 0.985, 23.009], [9.747, 5.12, 22.72], [8.08, 3.796, 20.503], [2.601, 0.903, 16.045], [9.518, 4.666, 15.637], [3.036, 2.719, 14.271], [9.846, 8.625, 16.752], [2.131, 6.018, 11.566], [7.861, 3.977, 17.363], [5.873, 3.077, 16.985], [0.807, 0.0, 17.046], [3.612, 6.879, 16.157], [8.314, 0.2, 17.054], [8.095, 7.286, 13.395], [9.508, 2.296, 16.9], [6.534, 10.06, 15.434], [6.307, 1.464, 18.832], [5.128, 3.935, 13.367], [0.293, 0.428, 12.47], [9.605, 6.606, 18.803]]}, "run_times": ["melt and quench of 2 cells with the learned potential PET-MAD, 64 runs (162 atoms): 1,986 to 5,332 s each on 4 vCPUs (AMD EPYC, Intel Xeon).", "r²SCAN relaxation, 128 runs (162 atoms): 138 to 1,000 s each on 16 vCPUs (AMD EPYC, Intel Xeon).", "HSE06 single point, 4 runs (162 atoms): 457 to 751 s each on 16 vCPUs (AMD EPYC)."]}